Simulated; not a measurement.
{"formula": "PtO2", "space_group": "Pnnm", "property": "relaxed structure and formation energy", "method": {"name": "r²SCAN", "program": "our DFT code", "known_error": "On oxides and halides in our tests, it missed measured formation enthalpies by 0.07 eV per atom and volumes by 1% on average. Its competing phases and elements may have used one too. Put on one zero, their energies agreed within 0.13 meV per atom in nine of ten, but about one magnetic run in fifty ended in another state."}, "notes": ["A learned potential took the relaxation's first steps, and DFT finished it. No distortion of lower symmetry was looked for, except any that an order of spins or orbitals brings, so the crystal may be unstable against one.", "The values with spin–orbit coupling rest on a further run, with no atom moved. All the others leave it out. In our tests on six compounds, our DFT code and VASP differed by 0.01 eV per atom on average in the coupling's effect on the formation energy.", "The hull is built from a list of measured and predicted phases of these elements, in the same method. Most of those were relaxed by a learned potential and then loosely by DFT, which in a few left the potential's cell as it was.", "In our tests the cohesive energies of 22 transition metals missed by 0.4 eV per atom on average, and a compound carries its elements' errors in proportion.", "The measured crystal that matches it was made under high pressure, and may be only metastable at normal pressure.", "The formation energy is relative to fcc Pt and O₂ molecules."], "caution": "Some of these results are doubtful; see the notes after them.", "values": {"formation_energy_eV_per_atom": -0.625, "energy_above_hull_meV_per_atom": 0, "cohesive_energy_eV_per_atom": 4.41, "band_gap_eV": 0.83, "gap_is_direct": false, "least_direct_gap_eV": 1.09, "density_g_per_cm3": 11.73, "volume_Å3_per_atom": 10.72, "magnetic_order": "none", "formation_energy_with_spin_orbit_eV_per_atom": -0.652, "band_gap_with_spin_orbit_eV": 0.82, "least_direct_gap_with_spin_orbit_eV": 1.07, "dimensions_of_bonding": 3, "is_polar": false, "nearest_neighbours_Å": {"Pt–O": 2.0}, "neighbours": {"Pt": "6 O (2 at 2.00 and 4 at 2.01 Å) [PtO₆ octahedron, angles 77 to 103°]", "O": "3 Pt (1 at 2.00 and 2 at 2.01 Å)"}, "shortest_distances_of_other_pairs_Å": {"Pt–Pt": 3.15}, "lowest_mixture_of_other_formulas": [{"formula": "Pt3O4", "space_group": "Pm-3n", "share_of_atoms": 0.778, "formation_energy_eV_per_atom": -0.575, "structure_is_from": "the Materials Project"}, {"formula": "O2", "space_group": "C2/m", "share_of_atoms": 0.222, "formation_energy_eV_per_atom": -0.028, "structure_is_from": "the Materials Project"}], "energy_above_that_mixture_meV_per_atom": -171}, "measured": ["Measured at an unlisted temperature: a = 4.484 Å, b = 4.538 Å and c = 3.136 Å (Range et al., Materials Research Bulletin 22, 1541, 1987; COD 1530633). That crystal was made under high pressure. The relaxed volume is 0.8% larger. In the measured cell, the relaxed fractional coordinates put every atom within 0.05 Å of its measured place.", "Measured on PtO2 (P-3m1): band gap 1.8 eV (nanostructure, quoted from Jin et al.).", "Measured on PtO2 (P-3m1): band gap 1.3 eV (film, optical).", "Measured on PtO2 (P-3m1): density 10.2 g/cm³.", "Measured on PtO2 (phase not stated): density 10200 kg/m³, or 10.2 g/cm³ (298 K).", "Measured on PtO2 (phase not stated): formation enthalpy -134 kJ/mol (298 K).", "Measured on PtO2 (phase not stated): formation enthalpy -133.98 kJ/mol (298 K).", "Measured on PtO2 (phase not stated): formation enthalpy -133.3 kJ/mol."], "structure": {"cell": {"a": 4.53, "b": 4.51, "c": 3.147}, "sites": [["Pt", "2a", 0, 0, 0], ["O", "4g", 0.2621, 0.3578, 0]], "relaxed_in": "r²SCAN", "before_relaxation": {"source": "a measured one from the Crystallography Open Database", "space_group": "Pnnm", "cell": {"a": 4.484, "b": 4.538, "c": 3.136}, "sites": [["Pt", "2a", 0, 0, 0], ["O", "4g", 0.267, 0.35, 0]]}}, "notes_on_the_results": {"notes": ["Through its 6 O, Pt shares edges with 2 Pt, and corners with 8 Pt (Pt–O–Pt 125°).", "Another structure of this formula, one from the Materials Project in space group P4_2/mnm, lies 38 meV per atom above the crystal.", "The relaxed crystal is itself among the listed phases, one from the Materials Project, and the Materials Project or the COD lists a sample in its space group.", "No moments survive from a start with parallel spins.", "The band gap is indirect, from a point near k = (0, 0.25, 0) to a point near k = (0.43, 0, 0.4). The least direct gap lies at a point near k = (0.08, 0.33, 0.48). Here k is in the reciprocal axes of the conventional cell.", "In our tests on compounds of Rh, Ir, Pd, Pt or Au with oxygen or a halogen, so narrow a gap in r²SCAN was typically 45 to 65% narrower than HSE06's, which may itself be too wide."]}, "run_times": {"relaxation_and_ground_state": ["The learned potential PET-MAD, first guess at the structure, which DFT may not use (6 atoms): 11 s on 4 vCPUs (AMD EPYC).", "Our DFT code, r²SCAN single point, 4 runs (6 atoms): from 5 s (200 k-points) to 7 s (560 k-points) on 4 vCPUs (AMD EPYC), summing to 24 s.", "Our DFT code, r²SCAN relaxation (6 atoms, 280 k-points, 6 steps): 7 s on 4 vCPUs (AMD EPYC).", "Our DFT code, r²SCAN single point with band energies, 2 runs (6 atoms, 350 k-points): 6 s (bands at 48 k-points) and 10 s (bands at 316 k-points) on 4 vCPUs (AMD EPYC).", "Our DFT code, r²SCAN+SOC single point with band energies (6 atoms, 200 k-points, bands at 16 k-points): 9 s on 4 vCPUs (AMD EPYC).", "Together these used 4.5 vCPU-minutes."]}}